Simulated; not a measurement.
{"formula": "Na2SiO3", "space_group": "Cmc2_1", "property": "the cohesive energy", "method": {"name": "diffusion Monte Carlo on cohesion, starting from the crystal as relaxed in r²SCAN", "program": "QMCPACK 4.4.0; Quantum ESPRESSO 7.5", "as_run": ["QMCPACK calculated the energy by diffusion Monte Carlo, with the nodes of LDA's orbitals, for the structure that r²SCAN relaxed, and moved no atom."], "by_quantity": ["cohesive energy: diffusion Monte Carlo"], "in_general": "Fixed-node diffusion Monte Carlo on LDA's orbitals with ccECP pseudopotentials, extrapolated from two supercells and two time steps, without vibrations or spin–orbit coupling. In our tests this set-up missed twelve simple crystals' measurements without zero-point energy (Goldzak et al., 2022) by 0.05 eV per atom on average and 0.12 at most. r²SCAN's average was 0.06. This set-up missed some compounds of Ti or later groups' metals by up to 0.8. Quantum ESPRESSO gives the crystal's orbitals and size corrections, and QMCPACK its energy. The free atoms are QMCPACK's on PySCF's orbitals, or PySCF's alone for H, Li, Be, Na and Mg. Our own scripts extrapolate the energies.", "caveats": ["The error is that of the walks' statistics and of the extrapolation from two supercells to an endless crystal, with an allowance for the fixed nodes and the pseudopotentials. That allowance, 0.06 eV per atom, mostly cancels between two forms of one formula. But a run scatters by about 0.02, or about its statistical error where that is larger, and such scatter doesn't cancel."]}, "notes": ["QMCPACK calculated the energy by diffusion Monte Carlo, with the nodes of LDA's orbitals, for the structure that r²SCAN relaxed, and moved no atom.", "The error is that of the walks' statistics and of the extrapolation from two supercells to an endless crystal, with an allowance for the fixed nodes and the pseudopotentials. That allowance, 0.06 eV per atom, mostly cancels between two forms of one formula. But a run scatters by about 0.02, or about its statistical error where that is larger, and such scatter doesn't cancel. The statistical error is a chosen aim, which longer walks would lower."], "structure": {"cell": {"a": 10.514, "b": 6.064, "c": 4.795}, "sites": [["Na", "8b", 0.1654, 0.1616, 0], ["Si", "4a", 0, 0.3418, 0.4611], ["O", "4a", 0, 0.4138, 0.1223], ["O", "8b", 0.1299, 0.2116, 0.5179]], "relaxed_in": "r²SCAN", "starting_structure": "a measured one from the Crystallography Open Database"}, "values": {"cohesive_energy_by_diffusion_Monte_Carlo_in_eV_per_atom": 5.17, "correction_by_diffusion_Monte_Carlo_to_the_cohesive_energy_in_eV_per_atom": 0.06}, "notes_on_the_results": {"notes": ["Cohesive energy by diffusion Monte Carlo: 5.17 ± 0.07 eV per atom, from free atoms with the same pseudopotentials, without zero-point motion.", "r²SCAN itself gives 5.11 eV per atom, so the correction by diffusion Monte Carlo is 0.06 ± 0.07.", "The walks were in supercells of 12 and 72 atoms at a time step of 0.025 Ha⁻¹, and in the smaller at 0.05 too. Their cohesive energies were first corrected in LDA, by +0.016 and +0.000 eV per atom for their k-points, and by −0.442 and −0.074 for their size, after Kwee, Zhang and Krakauer (2008). The extrapolation to an endless crystal then changes the larger's by +0.024, and that to no time step by −0.022. The walks' statistics alone give an error of 0.015."], "on_the_method": {"uncertainty_of_the_calculation": {"cohesive energy": "0.07 eV per atom"}}}, "run_times": {"this_calculation": ["Quantum ESPRESSO, LDA ground states without and with the KZK finite-size correction (12 atoms, 4×4×4 k-mesh, 420 Ry cutoff): 2.9 min on 16 vCPUs (AMD EPYC)."]}}